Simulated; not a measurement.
{"formula": "MnRhIrGa", "space_group": "F-43m", "property": "orbital make-up of the electronic states", "method": {"name": "r²SCAN, with Löwdin's projections of the states", "program": "our DFT code", "known_error": "In our tests on 61 crystals, our DFT code and VASP agreed within 0.05 eV on a centre and 1 point on a share nine times in ten, but another choice of orbitals often changes a share by 10 to 60% of itself, and typically moves a centre by 0.1 eV, or by 0.3 for an early metal's d and 0.7 for a metal's p."}, "notes": ["Our DFT code projects the states on free atoms' orbitals, made orthogonal by Löwdin's method, and our own script averages over energy, so counts and shares are approximate.", "A shell's centre is the mean energy of the middle 80% of its filled states, over all its element's atoms, and its marks are the means around their 10% and 90% points. Its count includes its share of the bonds, so a formally empty shell has one too.", "Energies are from the Fermi level, and states are counted down to −12 eV, or −17 for Ga 4s and Ga 4p. A shell may have gaps between its marks, so its centre is a mean and needn't be a level. Weight in a distant band can pull a mark far out, and the centre too.", "Densities of states are of both spins, and are converged to about 5%, except beside narrow peaks and in dips. Those at the Fermi level are averaged over about 0.1 eV, so beside a steep edge they take in its tail.", "The rest of the states lies in shells that aren't named, such as most elements' outer s, or in no orbital, as between the atoms. Most metals' empty p shells aren't projected on, so their neighbours' counts and shares take in part of that weight.", "These states are calculated without spin–orbit coupling, which would split Ir 5d.", "The remaining notes are on the crystal's structure and ground state.", "r²SCAN can give a metal moments that are too large, or that the real one lacks, and can choose the wrong order."], "caution": "The crystal's structure or ground state is in some doubt; see the notes after the results.", "values": {"filled_shells": {"Mn 3d": {"electrons_per_atom": 5.5, "centre_eV": -3.0, "lower_mark_eV": -5.0, "upper_mark_eV": -1.1}, "Rh 4d": {"electrons_per_atom": 8.4, "centre_eV": -2.88, "lower_mark_eV": -5.2, "upper_mark_eV": -1.1}, "Ir 5d": {"electrons_per_atom": 8.1, "centre_eV": -3.12, "lower_mark_eV": -5.3, "upper_mark_eV": -1.1}, "Ga 4s": {"electrons_per_atom": 1.2, "centre_eV": -7.69, "lower_mark_eV": -9.5, "upper_mark_eV": -2.5}, "Ga 4p": {"electrons_per_atom": 2.4, "centre_eV": -4.33, "lower_mark_eV": -6.7, "upper_mark_eV": -1.5}}, "states_at_the_fermi_level_per_eV_per_atom": 0.45, "mean_states_per_eV_per_atom_in_ranges_from_the_fermi_level": {"−1.5 to 0 eV": 0.6, "−0.3 to 0 eV": 0.53, "0 to 0.3 eV": 0.37, "0 to 1.5 eV": 0.44}, "shares_at_the_fermi_level_percent": {"Rh 4d": 35, "Ir 5d": 35, "Mn 3d": 18, "Ga 4p": 6, "Ga 4s": 1, "the rest": 6}, "states_at_the_fermi_level_per_eV_per_atom_of_its_element": {"Mn 3d": 0.33, "Rh 4d": 0.63, "Ir 5d": 0.63, "Ga 4s": 0.022, "Ga 4p": 0.11}}, "structure": {"cell": {"a": 6.039}, "sites": [["Mn", "4a", 0, 0, 0], ["Rh", "4c", 0.25, 0.25, 0.25], ["Ir", "4d", 0.75, 0.75, 0.75], ["Ga", "4b", 0.5, 0.5, 0.5]], "relaxed_in": "r²SCAN", "starting_structure": "a calculated one from the Alexandria database"}, "ground_state": {"method": "r²SCAN", "program": "our DFT code", "energy_above_hull_meV_per_atom": 17, "magnetic_order": "antiferromagnetic"}, "notes_on_the_results": {"notes": ["Within 1.5 eV of the Fermi level the density of states, per eV and atom and averaged over about 0.1 eV, is highest (1.21) at the lower end of that range. Within 1.5 eV of the Fermi level it is lowest (0.21) at +0.45 eV.", "The remaining notes are on the crystal's structure and ground state.", "In its magnetic order, a distortion strains the crystal by up to 0.2% and shifts atoms by up to 0.01 Å, which is averaged out in the structure that is given."]}, "run_times": {"this_property": ["Our DFT code, r²SCAN single point with density of states (8 atoms, 10×10×10 k-mesh, 18×18×18 k-mesh for the density of states, spin-polarised): 61 s on 16 vCPUs (AMD EPYC)."]}}